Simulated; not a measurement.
{"formula": "CuCoCr4S8", "space_group": "F-43m", "property": "Bader charges", "method": {"name": "r²SCAN, with Bader's analysis of the density", "program": "our DFT code", "known_error": "In our tests on over 100 crystals, our DFT code's and VASP's mean charges of an element differed by 0.01 e in the median, and by about 0.3 e at most, in perchlorates, where our DFT code's match a calculation with all the electrons."}, "notes": ["A Bader charge is not an oxidation state: in a salt it's usually smaller, and in an alloy it also counts how the atoms share the space.", "Our own script averages the atoms' charges, and gives any maximum of the density on a bond between two like atoms of a non-metal or metalloid to those atoms.", "Electrons between the atoms, as in an electride, count as an atom's unless the density has a maximum there.", "The remaining notes are on the crystal's structure and ground state.", "Without a U, r²SCAN can turn an insulating sulfide or selenide with moments into a metal, as r²SCAN did GaV₄S₈ in our tests, though most such metals had no gap in HSE06 either.", "r²SCAN can give a metal moments that are too large, or that the real one lacks, and can choose the wrong order."], "caution": "The crystal's structure or ground state is in some doubt; see the notes after the results.", "structure": {"cell": {"a": 9.859}, "sites": [["Cu", "4a", 0, 0, 0], ["Co", "4c", 0.25, 0.25, 0.25], ["Cr", "16e", 0.6261, 0.6261, 0.6261], ["S", "16e", 0.3818, 0.3818, 0.3818], ["S", "16e", 0.8674, 0.8674, 0.8674]], "relaxed_in": "r²SCAN", "starting_structure": "a calculated one from the Materials Project"}, "values": {"mean_charges_e": {"Cu": 0.63, "Co": 0.95, "Cr": 1.4, "S": -0.9}, "mean_basin_volumes_Å3": {"Cu": 13.5, "Co": 12.7, "Cr": 9.5, "S": 21.9}}, "ground_state": {"method": "r²SCAN", "program": "our DFT code", "energy_above_hull_meV_per_atom": 5, "magnetic_order": "ferrimagnetic"}, "notes_on_the_results": {"notes": ["The remaining notes are on the crystal's structure and ground state.", "The Co ions lie on a symmetry axis and, by a rough count from the net moment, may have their d level partly filled, and no run started from a Jahn–Teller distortion that alternates from ion to ion. So r²SCAN could have missed a gap that needs such a distortion, or an order of the orbitals or charges.", "The ground state's Fermi level lies about 0.2 eV below a gap of about 0.6 eV, with 1 hole between them for every 14 atoms."]}, "run_times": {"this_property": ["Our DFT code, r²SCAN single point with Bader charges (14 atoms, 7×7×7 k-mesh, spin-polarised): 87 s on 4 vCPUs (AMD EPYC)."]}}